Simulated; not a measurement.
{"title": "HF turning AsH₂ into AsH₃, on GaAs(110), with one OH on each top Ga and one H on each top As (after 1 HF)", "sort": "an anion's removal by an acid", "process": "chemical etching, by neutral molecules or atoms in a vacuum, with no ions, light or solvent", "equation": "*Ga + *AsH₂ + HF(g) → *Ga–F + AsH₃(g)", "notation": "A star marks an atom that is bound to the rest of the solid, a dot a dangling bond, and (g) one molecule or atom in the gas. A cation is written with every halogen that touches it, shared ones included, and without its other anions, so that isn't its valence.", "surface": "GaAs(110), with one OH on each top Ga and one H on each top As. The surface had already been through *Ga + *AsH + HF(g) → *Ga–F + *AsH–H. Each earlier step gave the lowest such product that a search found, whatever its barrier.", "molecules": ["HF, hydrogen fluoride"], "series": [{"series": "A molecule parts over two of the surface's atoms (the etchant: HF; the proton's relay: none; the earlier steps: 1 × HF on one anion; the atoms to which its halves are drawn: a cation and AsH₂)", "what_changes": "the surface and its site", "here": "GaAs(110), with one OH on each top Ga and one H on each top As; Ga and AsH₂"}, {"series": "A molecule parts over two of the surface's atoms (the etchant: HX; the proton's relay: none; the surface: GaAs(110), with one OH on each top Ga and one H on each top As; the earlier steps: 1 × HX on one As; the atoms to which its halves are drawn: Ga and AsH₂)", "what_changes": "the halogen X", "here": "F"}], "method": {"slab": "The slab was cut from the bulk crystal, with 5 atomic layers and the same ending on its back. That and the lowest 2 atomic layers are held. The best arrangements from annealing with the learned potential PET-MAD-S were at most 0.01 eV lower in DFT. For this record DFT relaxed all but the 42 held atoms of the slab's 98 (Ga₃₀As₃₀H₂₅O₁₂F), in a periodic cell of 11.98 by 11.30 Å at 90° (1.35 nm²) that is 27.5 Å high.", "dft": "Plane-wave PAW DFT, with a cutoff of 570 eV (around which the plane waves fade out), a 2×2 mesh of k-points shifted from Γ by 0.5 and 0.5 of a step, Gaussian smearing of 0.01 eV and a dipole correction. Each gas is one molecule in a box, at the same cutoff. Structures were converged on r²SCAN+rVV10's own forces, to 0.03 eV/Å unless a doubt says otherwise, by our optimiser, in which a learned potential only chooses the next point. Each energy is then a single point with a search for lower electronic states, magnetic ones included. The values in HSE06-D3(BJ), rev-vdW-DF2, RPBE and ωB97M-V are such single points on r²SCAN+rVV10's structures, and not those methods' own minima or saddles. RPBE has no dispersion term, so can put a state that dispersion binds, as it does a large adsorbed molecule, far too high.", "search": "Paths were searched with the potential PET-MAD (PET-MAD-S 1.6, learned from r²SCAN without spin), with D3(BJ) added. From 2 choices of reacting atoms it relaxed 179 poses with the bonds half made, tried to climb from 26 of them to saddles, and drove the bonds from 16 other starts, and found 26 paths, repeats included. 3 of the lowest paths were then tried in DFT. The record gives one that runs downhill from the gas if there is one, and otherwise the lowest, preferring those without side reactions. Each saddle has a negative curvature in DFT, and was followed down on both sides. A lower path, or another reaction altogether, may exist. Any barrier between the gas and the path's start wasn't searched for in DFT. Beside those counts, a second search from 40 new starts, with another learned potential, offered DFT one further path. The path that is given came from it. The lowest product was also sought by a second search, from new starts.", "zero_point_terms": "They are harmonic, from the vibrations of 17 atoms at and around the reacting bonds, with all the others held.", "warnings": "The optimiser's points go through the program's interface for dynamics, which can warn of a trajectory's energy whenever the search jumps to an unrelated structure. A real change of electronic state at a given structure shows against its single point, and is then listed as a doubt."}, "known_errors": ["This sort of step hasn't been checked against measurements. Where 17 saddles from the same search were set against experiments, mostly for small molecules on silicon and metals, r²SCAN+rVV10's energy from the gas was off by 0.38 eV on average (70% of their mean size), and too low in 16.", "In a random 44 steps with a whole barrier, a harder search from another seed moved that by a mean 0.04 eV (3%), and lowered no highest saddle by over 0.05 eV, but in two it found only a barrier 0.3 or 0.5 eV (5 or 48%) higher. Of eight with a partial or stray path, it lowered one by 1.05 eV (75% of those barriers' mean). Of 11 with no barrier, it gave a saddle in one. ", "Energies are electronic ones, extrapolated to no smearing, with no zero-point, thermal or entropy terms and no spin–orbit coupling. They hold for this slab and coverage, and the slab's size wasn't varied for this case.", "A surface that earlier steps prepared may not be in its lowest form. "], "doubts": ["Some of these results are doubtful; see the notes after them."], "reacting_bonds": {"mechanism_searched": "The molecule's F goes to Ga. Its H goes to AsH₂, which leaves as AsH₃.", "site_and_mechanism": "over two bonded atoms", "bonds_to_form": ["Ga49–F99", "As55–H100"], "bonds_to_break": ["F99–H100"], "bonds_free_to_break_or_stay": ["As55–Ga49", "As55–Ga51"]}, "outcome": "One saddle was found on the path.", "values": [{"quantity": "barrier, for a later part of the step", "definition": "The energy of the saddle less that of the adsorbed complex. The path itself starts 1.03 eV above the latter, and no barrier between those two was calculated.", "eV": {"r²SCAN+rVV10": 1.18, "HSE06-D3(BJ)": 1.45, "rev-vdW-DF2": 1.22, "RPBE": 1.34, "ωB97M-V": 1.33}, "agreement": "The slab's 4 methods with dispersion span 0.27 eV, or 23% of r²SCAN+rVV10's value.", "zero_point_term_to_add_eV": {"r²SCAN+rVV10": -0.09}}, {"quantity": "saddle's energy from the gas, for a later part of the step", "definition": "The energy of the saddle less that of the reactants apart. It's negative where the saddle lies below the gas's level.", "eV": {"r²SCAN+rVV10": 0.24, "HSE06-D3(BJ)": 0.55, "rev-vdW-DF2": 0.34, "RPBE": 0.79, "ωB97M-V": 0.49}, "agreement": "The slab's 4 methods with dispersion agree on the sign, and span 0.31 eV, or 129% of r²SCAN+rVV10's value. RPBE, without dispersion, has the same sign as r²SCAN+rVV10.", "zero_point_term_to_add_eV": {"r²SCAN+rVV10": -0.02}}, {"quantity": "reverse barrier, for a part of the step", "definition": "The energy of the saddle less that of the path's end.", "eV": {"r²SCAN+rVV10": 0.21, "HSE06-D3(BJ)": 0.22, "rev-vdW-DF2": 0.21, "RPBE": 0.25, "ωB97M-V": 0.35}, "agreement": "The slab's 4 methods with dispersion span 0.14 eV, or 67% of r²SCAN+rVV10's value.", "zero_point_term_to_add_eV": {"r²SCAN+rVV10": -0.08}}, {"quantity": "adsorption energy", "definition": "The energy of the adsorbed complex less that of the reactants apart. It's negative where the gas binds, before it reacts. Only places near the reacting sites were searched.", "eV": {"HSE06-D3(BJ)": -0.9, "rev-vdW-DF2": -0.89, "RPBE": -0.54, "ωB97M-V": -0.84}, "zero_point_term_to_add_eV": {"r²SCAN+rVV10": 0.07}}, {"quantity": "reaction energy", "definition": "The energy of the products apart less that of the reactants apart. It's negative where the step releases energy. The surface after was relaxed from this path's end, and may not be in its lowest form.", "eV": {"r²SCAN+rVV10": -0.3, "HSE06-D3(BJ)": 0.09, "rev-vdW-DF2": -0.28, "RPBE": -0.54, "ωB97M-V": -0.24}, "agreement": "The slab's 4 methods with dispersion disagree on the sign, and span 0.39 eV, or 130% of r²SCAN+rVV10's value. RPBE, without dispersion, has the same sign as r²SCAN+rVV10.", "zero_point_term_to_add_eV": {"r²SCAN+rVV10": -0.03}}, {"quantity": "reaction energy before anything leaves", "definition": "The energy of the path's end less that of the reactants apart.", "eV": {"r²SCAN+rVV10": 0.03, "HSE06-D3(BJ)": 0.34, "rev-vdW-DF2": 0.13, "RPBE": 0.54, "ωB97M-V": 0.14}, "agreement": "The slab's 4 methods with dispersion agree on the sign, and span 0.31 eV.", "zero_point_term_to_add_eV": {"r²SCAN+rVV10": 0.05}}, {"quantity": "desorption energy of what leaves", "definition": "The energy of the products apart less that of the path's end. It includes the surface's relaxation afterwards, and no barrier to it was searched for.", "eV": {"r²SCAN+rVV10": -0.33, "HSE06-D3(BJ)": -0.24, "rev-vdW-DF2": -0.41, "RPBE": -1.08, "ωB97M-V": -0.38}, "agreement": "The slab's 4 methods with dispersion agree on the sign, and span 0.17 eV, or 52% of r²SCAN+rVV10's value. RPBE, without dispersion, has the same sign as r²SCAN+rVV10.", "zero_point_term_to_add_eV": {"r²SCAN+rVV10": -0.09}}], "notes": ["A separate search over sites and conformers found no product of this equation alone that lies more than 0.05 eV below this path's."], "states": {"about": "All of these are r²SCAN+rVV10's, unless a key names another method. An atom's number is its place in the cell, and a bonded neighbour is any atom within about 1.3 times the sum of the covalent radii, which at a saddle can be a mere contact. Energies count from the surface before the step, with any arriving gas far away. An imaginary wavenumber is from DFT's curvature along a direction that the optimiser's model gave, so its size is a lower limit. Stiff vibrations are the harmonic ones above 1300 cm⁻¹, of the atoms around the reacting bonds alone. A slab's gap and edges are those of the whole thin slab at its k-points, surface states and underside included, so they aren't the material's own. Those points omit Γ, so they can overstate even the slab's gap, and serve only to compare states. Where a molecule has no bound empty level, its LUMO is a state of its box. The dipole is the whole cell's, and is positive where its positive end is on top.", "in_order": [{"state": "the surface before the step", "is": "a minimum", "lengths_Å": {"As55–Ga49": 2.47, "As55–Ga51": 2.48}, "stiff_vibrations_per_cm": [2192, 2231, 2231, 2280, 3614, 3827], "bonded_neighbours_Å": {"Ga49": "O61 1.84, As59 2.44, As43 2.47, As55 2.47", "Ga51": "O65 1.81, As57 2.45, As45 2.47, As55 2.48", "As55": "H98 1.50, H73 1.51, Ga49 2.47, Ga51 2.48"}, "bader_charges_e": {"Ga49": 1.15, "Ga51": 1.18, "As55": 0.29}, "gap_eV": {"r²SCAN+rVV10": 2.6, "HSE06-D3(BJ)": 3.07}, "band_edges_from_the_vacuum_eV": {"r²SCAN+rVV10": {"highest_filled": -5.56, "lowest_empty": -2.96}, "HSE06-D3(BJ)": {"highest_filled": -5.82, "lowest_empty": -2.75}}, "dipole_e_Å": 0.01}, {"state": "the arriving gas", "is": "a molecule of HF", "lengths_Å": {"F99–H100": 0.92}, "stiff_vibrations_per_cm": [4095], "bonded_neighbours_Å": {"F99": "H100 0.92", "H100": "F99 0.92"}, "bader_charges_e": {"F99": -0.72, "H100": 0.72}, "homo_lumo_gap_eV": {"r²SCAN+rVV10": 9.73, "HSE06-D3(BJ)": 10.74}}, {"state": "the adsorbed complex", "is": "a minimum off the path, the lowest that was found with the gas whole, which may lie at another site", "lengths_Å": {"F99–H100": 1.0, "H100–O67": 1.41, "F99–H64": 1.85}, "stiff_vibrations_per_cm": [2199, 2218, 2236, 2250, 2525, 3616, 3825], "bonded_neighbours_Å": {"H64": "O63 0.97", "O67": "H68 0.97, Ga52 1.84", "F99": "H100 1.00", "H100": "F99 1.00"}, "bader_charges_e": {"H64": 0.62, "O67": -1.26, "F99": -0.79, "H100": 0.73, "sum over the atoms from the gas": -0.06}, "gap_eV": {"r²SCAN+rVV10": 2.61, "HSE06-D3(BJ)": 3.08}, "dipole_e_Å": -0.15}, {"state": "the path's start", "is": "a minimum", "energy_eV": 0.09, "lengths_Å": {"Ga49–F99": 2.9, "As55–H100": 2.05, "F99–H100": 0.98, "As55–Ga49": 3.88, "As55–Ga51": 2.42}, "other_bonds_since_the_reactants": "Ga49–F97 formed"}, {"state": "the saddle", "is": "a saddle", "energy_eV": 0.24, "lengths_Å": {"Ga49–F99": 2.06, "As55–H100": 1.69, "F99–H100": 1.22, "As55–Ga49": 3.6, "As55–Ga51": 2.43}, "angles_deg": {"H100–F99–Ga49": 102, "As55–Ga49–F99": 53, "F99–H100–As55": 163, "Ga49–As55–H100": 42, "Ga51–As55–H100": 125}, "imaginary_wavenumber_per_cm": 334, "stiff_vibrations_per_cm": [2224, 2236, 2240, 2292, 3481, 3813], "bonded_neighbours_Å": {"Ga49": "O61 1.81, F97 1.97, F99 2.06, As59 2.41, As43 2.62", "Ga51": "O65 1.81, As55 2.43, As57 2.44, As45 2.53", "As55": "H73 1.50, H98 1.51, H100 1.69, Ga51 2.43", "F99": "H100 1.22, Ga49 2.06", "H100": "F99 1.22, As55 1.69"}, "bader_charges_e": {"Ga49": 1.55, "Ga51": 1.15, "As55": 0.41, "F99": -0.74, "H100": 0.39}, "gap_eV": {"r²SCAN+rVV10": 2.52, "HSE06-D3(BJ)": 2.99}, "dipole_e_Å": -0.03, "other_bonds_since_the_reactants": "Ga49–F97 formed"}, {"state": "the path's end", "is": "a minimum", "energy_eV": 0.03, "lengths_Å": {"Ga49–F99": 1.81, "As55–H100": 1.49, "F99–H100": 1.99, "As55–Ga49": 3.58, "As55–Ga51": 2.49}, "stiff_vibrations_per_cm": [2201, 2221, 2241, 2282, 2327, 3455, 3788], "bonded_neighbours_Å": {"Ga49": "O61 1.80, F99 1.81, F97 1.94, As59 2.39", "Ga51": "O65 1.82, As57 2.43, As45 2.47, As55 2.49", "As55": "H73 1.49, H100 1.49, H98 1.51, Ga51 2.49", "F99": "Ga49 1.81", "H100": "As55 1.49"}, "bader_charges_e": {"Ga49": 1.67, "Ga51": 1.16, "As55": 0.8, "F99": -0.77, "H100": -0.1}, "gap_eV": {"r²SCAN+rVV10": 2.49, "HSE06-D3(BJ)": 2.96}, "dipole_e_Å": 0.1, "other_bonds_since_the_reactants": "Ga49–F97 formed, and As43–Ga49 parted"}, {"state": "the surface after the step", "is": "a minimum", "lengths_Å": {"Ga49–F99": 1.81}, "stiff_vibrations_per_cm": [2219, 2229, 3675, 3733], "bonded_neighbours_Å": {"Ga49": "F99 1.81, F97 2.07, O61 1.98, As43 2.45, As59 2.59", "Ga51": "O65 1.80, O61 1.92, As45 2.44, As57 2.49", "F99": "Ga49 1.81"}, "bader_charges_e": {"Ga49": 1.58, "Ga51": 1.4, "F99": -0.77}, "gap_eV": {"r²SCAN+rVV10": 2.43, "HSE06-D3(BJ)": 2.91}, "band_edges_from_the_vacuum_eV": {"r²SCAN+rVV10": {"highest_filled": -5.74, "lowest_empty": -3.31}, "HSE06-D3(BJ)": {"highest_filled": -6.02, "lowest_empty": -3.1}}, "dipole_e_Å": -0.14, "other_bonds_since_the_reactants": "Ga49–F97 and Ga51–O61 formed"}, {"state": "the leaving gas", "is": "a molecule of AsH₃", "lengths_Å": {"As55–H100": 1.52}, "stiff_vibrations_per_cm": [2191, 2204, 2204], "bonded_neighbours_Å": {"As55": "H98 1.52, H100 1.52, H73 1.52", "H100": "As55 1.52"}, "bader_charges_e": {"As55": 0.75, "H100": -0.25}, "homo_lumo_gap_eV": {"r²SCAN+rVV10": 6.79, "HSE06-D3(BJ)": 6.84}}]}, "structures": {"about": "Positions in Å of the reacting groups and the atoms that hold them, with the vacuum along +z. The minima and saddles are r²SCAN+rVV10's. The slab is periodic in its plane, so two bonded atoms may be printed a cell apart.", "the path's start": "As43 4.04 9.91 13.95; As45 7.99 9.98 14.21; Ga49 4.16 11.50 15.78; Ga51 8.46 11.06 16.51; As55 7.12 12.12 18.22; As57 10.15 12.74 15.91; As59 2.11 12.75 15.86; O61 4.77 10.71 17.27; O65 9.36 9.68 17.27; H73 6.98 10.89 19.07; F97 5.56 12.76 15.21; H98 8.40 12.59 18.89; F99 4.55 13.60 17.74; H100 5.42 13.24 17.98", "the saddle": "As43 4.02 10.02 14.08; As45 7.98 9.95 14.19; Ga49 4.22 11.75 16.05; Ga51 8.48 11.03 16.42; As55 7.13 12.12 18.13; As57 10.16 12.73 15.88; As59 2.04 12.75 15.85; O61 4.89 10.58 17.26; O65 9.30 9.72 17.37; H73 6.96 11.05 19.16; F97 5.67 12.73 15.14; H98 8.22 12.92 18.81; F99 4.58 13.24 17.41; H100 5.68 12.93 17.85", "the path's end": "As43 3.99 10.07 14.18; As45 7.96 9.90 14.13; Ga49 4.30 12.28 16.50; Ga51 8.58 10.99 16.25; As55 7.42 11.96 18.23; As57 10.22 12.73 15.84; As59 2.05 12.81 15.89; O61 5.02 10.86 17.33; O65 9.31 9.76 17.38; H73 6.98 10.94 19.22; F97 5.67 12.92 15.29; H98 8.57 12.57 18.99; F99 4.60 13.61 17.70; H100 6.39 13.04 18.35"}, "notes_on_the_results": {"doubts": ["The path's start lies 1.03 eV above the adsorbed complex. No path up to it was converged, so a higher saddle may lie there.", "What leaves is still bonded at the path's end (Ga51–As55), yet its leaving costs little or nothing. The surface's rearrangement afterwards probably hides that cost, so the desorption energy and the largest rise may be far too low.", "On this path Ga49 moves by 1.4 Å and parts from As43 and As55, so the values include pulling it from its site. The molecule may split more easily in another way.", "By the path's start As55 and O61 have already moved by over 1 Å, with Ga49–F97 formed, and Ga49–As55 parted. No saddle was located for that, and one may lie higher."]}, "run_times": ["search for the lowest product with the learned potential PET-MAD and D3(BJ), 2 runs (98 to 100 atoms): 430 to 694 s each on 16 vCPUs (AMD EPYC).", "r²SCAN+rVV10 relaxation, with the learned potential PET-MAD choosing the steps, 16 runs (96 to 100 atoms): 71 to 1,209 s each on 16 vCPUs (AMD EPYC, AMD EPYC 9755, Intel Xeon, Intel Xeon 6975P-C).", "r²SCAN+rVV10 single point, with a search for lower electronic states, 19 runs (96 to 100 atoms): 165 to 586 s each on 16 vCPUs (AMD EPYC, AMD EPYC 9755, Intel Xeon, Intel Xeon 6975P-C).", "r²SCAN+rVV10 relaxation of a molecule in the DFT code, with the learned potential PET-MAD choosing the steps, 3 runs (2 to 4 atoms): 11 to 46 s each on 8 vCPUs (AMD EPYC, Intel Xeon).", "r²SCAN+rVV10 single point of a molecule in the DFT code, with a search for lower electronic states, 3 runs (2 to 4 atoms): 17 to 56 s each on 8 vCPUs (AMD EPYC, Intel Xeon).", "relaxations with the learned potential PET-MAD and D3(BJ), 2 runs (96 to 98 atoms): 275 to 278 s each on 8 vCPUs (AMD EPYC).", "search for the step's paths with the learned potential PET-MAD and D3(BJ) (100 atoms): 3,099 s on 16 vCPUs (AMD EPYC).", "starts for a second search with the learned potential PET-MAD and D3(BJ) (100 atoms): 244 s on 8 vCPUs (AMD EPYC).", "searches for saddles and their ends with a learned potential, and not DFT (100 atoms): 165 s on one shared H100.", "single points on a second search's paths with the learned potential PET-MAD and D3(BJ) (100 atoms): 196 s on 4 vCPUs (AMD EPYC).", "r²SCAN+rVV10 search for saddles and their ends in the DFT code, with the learned potential PET-MAD choosing the steps (100 atoms): 1,700 s on 16 vCPUs (Intel Xeon).", "first guesses at the step's saddles with the learned potential PET-MAD and D3(BJ) (100 atoms): 373 s on 16 vCPUs (AMD EPYC).", "relaxations with a learned potential, and not DFT (96 atoms): 30 s on one shared H100.", "checks of the proposed structures with the learned potential PET-MAD and D3(BJ) (100 atoms): 47 s on 8 vCPUs (AMD EPYC).", "rev-vdW-DF2 single point of a molecule in the DFT code, with a search for lower electronic states, 2 runs (2 to 4 atoms): 9 to 20 s each on 8 vCPUs (AMD EPYC).", "RPBE single point of a molecule in the DFT code, with a search for lower electronic states, 2 runs (2 to 4 atoms): 6 to 10 s each on 8 vCPUs (AMD EPYC).", "HSE06-D3(BJ) single point of a molecule in the DFT code, with a search for lower electronic states, 2 runs (2 to 4 atoms): 12 to 23 s each on 8 vCPUs (AMD EPYC).", "ωB97M-V single point of a molecule in the DFT code, with a search for lower electronic states, 2 runs (2 to 4 atoms): 30 to 63 s each on 8 vCPUs (AMD EPYC).", "rev-vdW-DF2 single point, with a search for lower electronic states (98 atoms): 718 s on 16 vCPUs (Intel Xeon).", "RPBE single point, with a search for lower electronic states (98 atoms): 98 s on 16 vCPUs (AMD EPYC).", "HSE06-D3(BJ) single point, with a search for lower electronic states (98 atoms): 33 s on one H100.", "ωB97M-V single point, with a search for lower electronic states (98 atoms): 87 s on one H100.", "rev-vdW-DF2 single points on 4 structures in the DFT code, with a search for lower electronic states (100 atoms): 1,570 s on 16 vCPUs (Intel Xeon).", "RPBE single points on 4 structures in the DFT code, with a search for lower electronic states (100 atoms): 503 s on 16 vCPUs (AMD EPYC).", "HSE06-D3(BJ) single points on 4 structures in the DFT code, with a search for lower electronic states (100 atoms): 136 s on one H100.", "ωB97M-V single points on 4 structures in the DFT code, with a search for lower electronic states (100 atoms): 340 s on one H100.", "r²SCAN+rVV10 force constants by finite differences in the DFT code, 5 runs (96 to 100 atoms): 2,470 to 6,734 s each on 16 vCPUs (AMD EPYC, Intel Xeon).", "r²SCAN+rVV10 force constants by finite differences in the DFT code, 2 runs (2 to 4 atoms): 25 to 76 s each on 8 vCPUs (AMD EPYC)."]}